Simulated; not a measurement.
{"formula": "RaPb(SO4)2", "space_group": "Pmc2_1", "property": "electric field gradients and quadrupole couplings", "method": {"name": "r²SCAN", "program": "dft", "known_error": "In our tests on 74 crystals, 83 quadrupole couplings of various elements lay typically 10% from the measured ones, and within 25% four times in five, though small ones can be far off."}, "notes": ["The gradients are for atoms at rest. Vzz is the tensor's principal value of largest size. A coupling is the size of eQVzz/h, for the isotope's tabulated quadrupole moment Q (Stone, IAEA, INDC(NDS)-0833, 2021). A site's number counts its element's sites in the structure's order.", "Spin–orbit coupling is left out, which can move the gradients at and beside Pb. In our tests it moved some heavy elements' by next to nothing, and Bi's in Bi₂Se₃ by over half.", "We haven't compared a gradient at Ra and Pb with measurement, so the known error doesn't cover it.", "The remaining notes are on the crystal's structure and ground state.", "Nearly all the compounds of Ra from which the hull is built are copies of like elements' compounds, so a missing competing phase is likelier than usual.", "The gap in r²SCAN is typically 20 to 30% too narrow, by our tests.", "With spin–orbit coupling a gap in r²SCAN is usually too narrow, so it needn't be nearer the real one than the gap without."], "caution": "Some of these results are doubtful; see the notes after them.", "structure": {"cell": {"a": 5.506, "b": 7.003, "c": 8.922}, "sites": [["Ra", "2a", 0, 0.0785, 0], ["Pb", "2b", 0.5, 0.404, 0.3424], ["S", "2a", 0, 0.4304, 0.6031], ["S", "2b", 0.5, 0.0548, 0.7401], ["O", "2a", 0, 0.2865, 0.7215], ["O", "2a", 0, 0.3402, 0.4524], ["O", "2b", 0.5, 0.1257, 0.5851], ["O", "2b", 0.5, 0.2106, 0.852], ["O", "4c", 0.2208, 0.4453, 0.1135], ["O", "4c", 0.2849, 0.0714, 0.265]], "relaxed_in": "r²SCAN", "starting_structure": "a guess, made by putting other elements into another crystal's structure, with its cell estimated from like compounds, by learned potentials and a fit to DFT's volumes"}, "values": {"sites": {"Ra": {"Vzz_1e21_V_per_m2": -24.6, "asymmetry": 0.11}, "Pb": {"Vzz_1e21_V_per_m2": -1.74, "asymmetry": 0.73}, "S1": {"Vzz_1e21_V_per_m2": -1.36, "asymmetry": 0.56, "isotope": "33S", "quadrupole_coupling_size_MHz": 2.28, "highest_NQR_line_MHz": 1.2}, "S2": {"Vzz_1e21_V_per_m2": 1.08, "asymmetry": 0.82, "isotope": "33S", "quadrupole_coupling_size_MHz": 1.82, "highest_NQR_line_MHz": 1.01}, "O1": {"Vzz_1e21_V_per_m2": 13.0, "asymmetry": 0.09, "Vzz_axis": "towards a neighbouring S", "isotope": "17O", "quadrupole_coupling_size_MHz": 8.07, "highest_NQR_line_MHz": 2.42}, "O2": {"Vzz_1e21_V_per_m2": 12.8, "asymmetry": 0.1, "Vzz_axis": "towards a neighbouring S", "isotope": "17O", "quadrupole_coupling_size_MHz": 7.95, "highest_NQR_line_MHz": 2.38}, "O3": {"Vzz_1e21_V_per_m2": 13.2, "asymmetry": 0.08, "Vzz_axis": "towards a neighbouring S", "isotope": "17O", "quadrupole_coupling_size_MHz": 8.17, "highest_NQR_line_MHz": 2.45}, "O4": {"Vzz_1e21_V_per_m2": 13.4, "asymmetry": 0.01, "Vzz_axis": "towards a neighbouring S", "isotope": "17O", "quadrupole_coupling_size_MHz": 8.3, "highest_NQR_line_MHz": 2.49}, "O5": {"Vzz_1e21_V_per_m2": 13.4, "asymmetry": 0.15, "Vzz_axis": "towards a neighbouring S", "isotope": "17O", "quadrupole_coupling_size_MHz": 8.27, "highest_NQR_line_MHz": 2.47}, "O6": {"Vzz_1e21_V_per_m2": 13.0, "asymmetry": 0.08, "Vzz_axis": "towards a neighbouring S", "isotope": "17O", "quadrupole_coupling_size_MHz": 8.02, "highest_NQR_line_MHz": 2.4}}}, "ground_state": {"method": "r²SCAN", "program": "dft", "energy_above_hull_meV_per_atom": 9, "magnetic_order": "none"}, "notes_on_the_results": {"notes": ["By Löwdin's projections, O3's p orbital along the axis of Vzz holds 1.44 electrons, and the two across it 1.78 each on average; O4's p orbital along the axis of Vzz holds 1.44 electrons, and the two across it 1.77 each on average; O5's p orbital along the axis of Vzz holds 1.44 electrons, and the two across it 1.78 each on average. These counts move charge from anions to cations, so they compare only between sites with like neighbours, and to about 0.03 electron. In our tests such counts followed large changes of a gradient, but not always those of about 10%.", "Where the asymmetry is near 1, Vzz's sign and axis say little."]}, "run_times": {"this_property": ["r²SCAN single point with electric field gradients (24 atoms, 120 k-points): 11 s on 16 vCPUs (AMD EPYC).", "r²SCAN single point (24 atoms, 120 k-points): 32 s on 16 vCPUs (Intel Xeon).", "Together these used 11 vCPU-minutes."]}}